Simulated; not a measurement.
{"formula": "Eu2Mn(BO3)2", "space_group": "C2/m", "property": "band gap", "method": {"name": "HSE06, without phonons or spin–orbit coupling", "program": "our DFT code", "known_error": "In our tests on three rock-salt chalcogenides of divalent europium, HSE06's gap was 1 to 1.5 eV narrower than the measured one, and we have no test on its other compounds."}, "notes": ["With divalent europium this gap depends on the code: VASP's is usually about 0.3 eV narrower than our DFT code's.", "HSE06 can hold up moments and open a false gap in a compound that is really a metal, as many with one d electron or a mixed valence are.", "HSE06 with spin–orbit coupling isn't set up here for magnets.", "Coordinates of k are in the reciprocal axes of the conventional cell.", "The remaining notes are on the crystal's structure and ground state.", "r²SCAN can make the volume of a compound of divalent Eu 5% too small.", "r²SCAN puts europium's filled 4f states too high, so the real gap may be much wider than r²SCAN's.", "r²SCAN+U can choose the wrong magnetic order, or give one to a crystal that really has none."], "caution": "The crystal's structure or ground state is in some doubt; see the notes after the results.", "structure": {"cell": {"a": 9.171, "b": 5.179, "c": 6.232, "beta": 119.11}, "sites": [["Eu", "4i", 0.2069, 0, 0.6847], ["Mn", "2a", 0, 0, 0], ["B", "4i", 0.4451, 0, 0.2422], ["O", "4i", 0.2763, 0, 0.1553], ["O", "8j", 0.0333, 0.2706, 0.2844]], "relaxed_in": "r²SCAN+U (U = 1.7 eV on Mn)", "starting_structure": "a calculated one from the Alexandria database"}, "values": {"band_gap_eV": 2.24, "gap_type": "direct", "valence_top_at": "Γ", "conduction_bottom_at": "Γ", "least_direct_gap_eV": 2.24, "band_gap_with_spin_orbit_eV": null, "sizes_of_the_largest_moments_within_atomic_spheres_μB": {"Eu": 6.81, "Mn": 4.26}}, "ground_state": {"method": "r²SCAN+U", "program": "our DFT code", "energy_above_hull_meV_per_atom": 17, "band_gap_eV": 0.34, "magnetic_order": "ferrimagnetic"}, "notes_on_the_results": {"notes": ["Both edges belong to the majority spin.", "The valence bands are as high at the zone-boundary point k = (0, 0, 0.5), to within 0.01 eV.", "The remaining notes are on the crystal's structure and ground state.", "The lowest calculated mixture of competing phases rests on the fitted energy of Mn, with which that metal's compounds are usually off by 0.1 eV for each of its atoms, and seldom by over 0.3. Alloys and other metal-rich compounds of Mn are left out in r²SCAN+U, and one of them might lower the mixture.", "Going by its formulas, the lowest mixture of competing phases holds more trivalent Eu than the crystal does. r²SCAN binds that ion too weakly, and so puts the crystal too low against that mixture."]}, "run_times": {"this_property": ["Our DFT code, HSE06 single point with band energies (11 atoms, 60 k-points, bands at 4 k-points, spin-polarised): 29 s on 16 vCPUs (Intel Xeon)."]}}